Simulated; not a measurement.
{"formula": "Zr", "space_group": "P6_3/mmc", "property": "optical response and colour of a metal", "method": {"name": "r²SCAN", "program": "dft", "known_error": "In our tests on 21 metals, its reflectance near 633 nm missed the measured one by 4 percentage points in the median, but by 19 to 28 in copper, TiN and AuAl₂, and in an earlier test by 38 in VN."}, "notes": ["The spectrum is that of independent particles, without local fields or spin–orbit coupling. The free electrons' damping isn't calculated, but taken as 0.1 eV. The transitions between bands are smeared by 0.1 eV, and their lifetimes, which would smooth peaks and dips, are left out.", "A reflectance is a flat surface's at normal incidence, and the colour is that of its mirror reflection in daylight. They and ε are means over polarisations. The film is free-standing and has that mean ε, and the sunlight is AM1.5G. The sphere is far smaller than the wavelength, and a value for a range is a mean over photon energy.", "The lowest plasmon is taken as the first energy at which ε₁ rises through zero with an ε₂ under 2, or under 5 if that zero is sharp. The strongest peak of energy loss can lie far higher. Over 8 eV ε₁ often grazes zero, so the plasmon can be many eV wide, and another zero could have counted. Its energy hasn't been tested against measurement.", "The remaining notes are on the crystal's structure and ground state.", "A crystal with this formula and space group has been made, but this one began from another, predicted structure, and needn't have the same arrangement of atoms."], "structure": {"cell": {"a": 3.243, "c": 10.363}, "sites": [["Zr", "2a", 0, 0, 0], ["Zr", "2c", "1/3", "2/3", 0.25]], "relaxed_in": "r²SCAN", "starting_structure": "a calculated one from the Alexandria database"}, "values": {"unscreened_plasma_energy_of_free_electrons_eV": 4.44, "polarisation_of_plasmon_and_onset": "none, as they are those of the mean ε", "lowest_plasmon_eV": 16.26, "interband_onset_eV": null, "reflectance_percent": {"450 nm": 57, "550 nm": 57, "633 nm": 57, "650 nm": 57}, "permittivity_at_633_nm": {"ε1": -0.69, "ε2": 21}, "interband_ε2": {"0.5 eV": 72, "0.75 eV": 81, "1 eV": 48, "1.25 eV": 29, "1.5 eV": 23, "2 eV": 21, "3 eV": 16, "5 eV": 8.5}, "plasmonic_quality_−ε1/ε2_at_633_nm": 0.03, "colour_CIELAB": {"L*": 80, "a*": 0, "b*": 0, "C*": 0}, "sunlight_absorbed_by_an_opaque_piece_percent": 37, "daylight_through_a_10_nm_film_percent": 20, "width_of_hyperbolic_range_eV": 0.0, "absorption_of_a_small_sphere_in_water_um2_per_um3": {"400 to 700 nm": 14, "700 to 1350 nm": 4.9}, "mean_interband_ε2_from_800_to_2500_nm": 50}, "ground_state": {"method": "r²SCAN", "program": "dft", "energy_above_hull_meV_per_atom": 68, "magnetic_order": "none"}, "notes_on_the_results": {"notes": ["The free electrons' plasma energy is 4.44 eV (4.5 across c and 4.4 along c). With the transitions between bands, the lowest plasmon lies at 16.26 eV, where the mean ε₁ rises through zero and ε₂, with the free electrons' part, is 0.44.", "The mean ε₂ of the transitions between bands is already over 1 at 0.3 eV, the lowest energy that is looked at, so no onset is given. A clear window, in which it stays under 1 just above the plasmon, is looked for only where the plasmon lies under 5 eV.", "At 633 nm, by axis, ε is 2.8 + 24i across c and −7.6 + 16i along c. Depending on the polarisation, it reflects 55% across c and 61% along c, a contrast of 6 points.", "The absorption of a small sphere of it in water has no strong, clear peak between 0.5 and 5 eV, but rises to 61 μm² per μm³ by 5 eV. The sphere's plasmon needs ε₁ near −3.5 and a small ε₂.", "From 1.66 eV to 2.11 eV, ε₁ is negative for one polarisation and positive for another, and that is the widest of several such stretches. But to count as hyperbolic it has to be larger in size than ε₂ in both, and no such range is 0.05 eV wide. Within that stretch it comes nearest at 1.88 eV, where ε is 3.1 + 23i across c and −10 + 16i along c.", "The remaining notes are on the crystal's structure and ground state.", "Another structure of this formula, a measured one (COD 9008523) in space group P6_3/mmc too but with its atoms arranged differently, lies 56 meV per atom below the crystal."]}, "run_times": {"this_property": ["r²SCAN single point with independent-particle optics (4 atoms, 845 k-points, 48 empty bands): 3.5 min on 4 vCPUs (AMD EPYC)."]}}